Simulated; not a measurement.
{"guest": "I", "face": "Al₃Ta(110)", "about": "I in place of Ta, from the face inwards. That bears on whether it gathers at the face of a growing film of Al3Ta, or is buried in it. The face was cut from the crystal with a = 3.85, c = 8.55 Å, with Al outermost.", "method": "Plane-wave PAW DFT in VASP 6.6.1, with its usual datasets at 450 eV. rev-vdW-DF2 made the structures, from the proposals of the learned potential PET-MAD. RPBE, BEEF-vdW and r²SCAN+rVV10 are single points on those, with all lengths scaled to each one's own lattice. The face is an ideal one, in a small cell with no other defect, and energies are electronic unless they say otherwise. The slab is Al42Ta12, 10.8 Å thick with its lowest 18 atoms held, in a cell of 0.70 nm² by 24.4 Å. Its k-mesh is 3×3 for structures and 4×4 shifted for energies, which are extrapolated from a Gaussian smearing of 0.2 eV, and have a dipole correction. The slab's runs have no spin, and each state was tested for a magnet from one start in rev-vdW-DF2. Against rev-vdW-DF2's, lengths are +0.9% in RPBE, +0.2% in BEEF-vdW, -0.5% in r²SCAN+rVV10. The guest is counted from HI less ½ H2, in the gas, and the atom that it replaces from solid Ta, which needn't be in equilibrium with this compound.", "search": "One Ta atom was replaced in each of 2 of its planes. At each site, PET-MAD relaxed 32 starts up to 1.5 Å off the site, and DFT the lowest one or two that stayed within 2.4 Å of it and left the other atoms on theirs. Any structure in which whole planes of the film had slid was set aside, even if lower, since these values are for the unfaulted film. The guest may be lower between the atoms, on top of the face, or where a neighbour has filled the site, none of which is sought here, and nor is any barrier.", "known_errors": ["Our check against measurements, mostly quoted ones, had only lone atoms in pure metals, with no halogen and only two on a lattice site. It added the interstitials' zero-point energies. For the deepest H's energy against the enthalpy of solution in the bulk, in 14 cases (H), rev-vdW-DF2 was off by a mean 0.11 eV (24% of their mean size), and by 21% in the changes between them, which met our mark. The first figure is 42% in RPBE, 52% in BEEF-vdW and 23% in r²SCAN+rVV10. For the face's state against the deepest, beside the enthalpy of segregation, in 15 cases (C, S, Si and H), rev-vdW-DF2 was off by a mean 0.29 eV (23% of their mean size), and by 56% in the changes between them, which missed our mark. The first figure is 25% in RPBE, 25% in BEEF-vdW and 30% in r²SCAN+rVV10. Those on a lattice site were off by 0.70 eV (50%) and 0.75 eV (79%), against measurements that we had marked beforehand as weak.", "In random samples, the differences between a case's states and tops moved by a mean 0.01 eV (1% of their mean size) and at most 0.10 eV, in 174 cases, with two more k-points each way in rev-vdW-DF2. Lone atoms' formation energies then moved by a mean 0.01 eV (1% of their mean size) and at most 0.14 eV, in 171 cases. The Bader charges' grid wasn't tested.", "Our DFT code, a second code with its own datasets, differed on the energies between states and tops by a mean 0.02 eV (1% of their mean size) and at most 0.14 eV, in 122 cases, and in r²SCAN+rVV10 by a mean 0.02 eV (1% of their mean size) and at most 0.15 eV, in 122 cases. It didn't repeat the formation energies.", "On lattice sites, a larger slab moved those differences in rev-vdW-DF2 by a mean 0.11 eV (13% of their mean size) and at most 0.53 eV, in 18 cases, and the formation energies by a mean 0.09 eV (5% of their mean size) and at most 0.59 eV, in 20 cases.", "Between the atoms, a larger slab moved those differences in rev-vdW-DF2 by a mean 0.08 eV (4% of their mean size) and at most 0.37 eV, in 9 cases, and the formation energies by a mean 0.05 eV (4% of their mean size) and at most 0.20 eV, in 9 cases.", "With three times the starts, on the same potential, 1 of 119 states and 1 of 15 tops were new or over 0.05 eV lower."], "sites": [{"site_under_the_outermost_atoms_Å": 1.3, "outcome": "No minimum was found with the guest on that site. DFT's starts ended 2 with the guest over 2.4 Å from the site."}, {"site_under_the_outermost_atoms_Å": 4.0, "the_guest_lies": "beside or over the vacancy, rather than in it", "formation_energy_eV": {"rev-vdW-DF2": 4.11, "RPBE": 4.87, "BEEF-vdW": 4.7, "r²SCAN+rVV10": 5.08, "range": "0.97 eV, 21% of their mean size", "signs": "agree"}, "in_rev-vdW-DF2": {"move_off_the_site_Å": 1.23, "height_over_the_clean_face's_outermost_atoms_Å": -2.75, "nearest_neighbours_Å": {"Al": [2.77, 2.77, 2.77, 2.77, 2.92, 3.01, 3.01], "Ta": [3.0, 3.0]}, "bader_charge_e": -1.04, "largest_move_of_a_film_atom_Å": 1.23, "it_and_its_neighbours_Å": "I 0.00 0.00 -2.75; Al 2.34 1.48 -2.51; Al -2.34 1.48 -2.52; Al 2.34 -1.48 -2.52; Al -2.34 -1.48 -2.51; Al 0.00 0.00 0.17; Ta 0.00 2.59 -1.24; Ta 0.00 -2.59 -1.24; Al 0.00 2.76 -3.96; Al 0.00 -2.76 -3.96"}}], "doubts": ["Some of these results are doubtful; see the notes after them."], "notes_on_the_results": {"doubts": ["The state at 4.0 Å has one of the film's atoms 1.2 Å off its site, so its energy includes that rearrangement."]}, "run_times": ["rev-vdW-DF2 single points on a crystal at several volumes in VASP, 2 runs (1 to 4 atoms): 398 to 444 s each on 16 vCPUs (AMD EPYC).", "RPBE single points on a crystal at several volumes in VASP, 2 runs (1 to 4 atoms): 25 to 73 s each on 16 vCPUs (AMD EPYC).", "BEEF-vdW single points on a crystal at several volumes in VASP, 2 runs (1 to 4 atoms): 386 to 571 s each on 16 vCPUs (AMD EPYC).", "r²SCAN+rVV10 single points on a crystal at several volumes in VASP, 2 runs (1 to 4 atoms): 97 to 232 s each on 16 vCPUs (AMD EPYC).", "a search with the learned potential PET-MAD, 3 runs (54 atoms): 40 to 58 s each on 16 vCPUs (AMD EPYC, Intel Xeon).", "rev-vdW-DF2 relaxation of a slab in VASP, with the learned potential PET-MAD choosing the steps, 5 runs (54 atoms): 320 to 1,637 s each on 16 vCPUs (AMD EPYC, Intel Xeon).", "rev-vdW-DF2 single point on a slab in VASP, with Bader's charges by critic2, 2 runs (54 atoms): 326 to 369 s each on 16 vCPUs (AMD EPYC, Intel Xeon).", "RPBE, BEEF-vdW and r²SCAN+rVV10 single points on a slab in VASP, 2 runs (54 atoms): 1,234 to 1,260 s each on 16 vCPUs (AMD EPYC).", "rev-vdW-DF2 test for spin in VASP, 2 runs (54 atoms): 876 to 1,417 s each on 16 vCPUs (AMD EPYC).", "rev-vdW-DF2 relaxation of a molecule, and its single points in four functionals, in VASP, 2 runs (2 atoms): 132 to 291 s each on 16 vCPUs (AMD EPYC, Intel Xeon)."]}